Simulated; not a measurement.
{"series": "Permittivity and gap: perovskite SrTiO₃ with 1 Al for Ti in 4 formula units, made neutral, in the lowest arrangement found, stress-free", "what_changes": "what makes it neutral", "about": "These values are gathered from the members' own records, and the series may have further members that aren't given here. A pair of members is compared in the methods that have both. The methods disagree on it if two put it in opposite orders, each by more than any stated margin, and it's otherwise too close to tell if one is within that margin. Signs are counted likewise. A percentage is null where the mean size is within the margin. Agreement between methods doesn't show that they're right.", "quantities": [{"quantity": "1000 over the mean static permittivity", "methods_and_checks": ["DFT in VASP at 0 K, in small ordered cells, from structures that the learned potential PET-MAD proposed. Each functional has its own relaxations. A ferroelectric cell's permittivity is that of one frozen domain. So a dopant or strain that makes it more polar can lower it here, and yet raise it at room temperature, by bringing the Curie point nearer. No such permittivity has a check against measurements. Of the checks against measurements that bear on such cells, r²SCAN+rVV10 passed 2 and missed 3, as the members' records say. It missed the check of changes with doping and alloying. A doped cell is one arrangement in one shape of cell, either of which can decide the sign of a change. Undoped SrTiO₃ is slightly ferroelectric here in r²SCAN+rVV10 and PBEsol, but not in the LDA, so a change that undoes this can raise its permittivity. The real crystal isn't polar even when cold, because of its ions' quantum motion, which is left out here."], "members": [{"member": "1 F for O", "note": "By formal charges, its ions' shifts give a polarisation in µC/cm² of 10 in r²SCAN+rVV10, 10.7 in PBEsol and 8.3 in the LDA. Its own record lists a doubt.", "r²SCAN+rVV10": 11.3, "PBEsol": 8.1, "LDA": 12.0}, {"member": "1 Nb for Ti", "note": "As the cell repeats, its added Nb and Al atoms form endless rows of sites under 4 Å apart. Its own record lists a doubt.", "r²SCAN+rVV10": 7.5, "PBEsol": 5.9, "LDA": 11.4}, {"member": "1 Ta for Ti", "note": "As the cell repeats, its added Ta and Al atoms form endless rows of sites under 4 Å apart. Its own record lists a doubt.", "r²SCAN+rVV10": 10.1, "PBEsol": 7.4, "LDA": 14.2}, {"member": "1 interstitial H", "note": "By formal charges, its ions' shifts give a polarisation in µC/cm² of 13.8 in r²SCAN+rVV10, 15.3 in PBEsol and 13.1 in the LDA. Its own record lists a doubt.", "r²SCAN+rVV10": 6.1, "PBEsol": 10.1, "LDA": 10.0}], "agreement": {"margin": 0.3, "all methods": {"on_each_member's_sign": {"agree": 4, "disagree": 0}, "on_each_pair's_order": {"agree": 2, "disagree": 4}}, "PBEsol against r²SCAN+rVV10": {"on_each_member's_sign": {"agree": 4, "disagree": 0}, "on_each_pair's_order": {"agree": 3, "disagree": 3}, "mean_difference": -0.875, "mean_absolute_difference_as_percent_of_the_mean_size": 32.9, "mean_absolute_difference_in_changes_between_members_as_percent_of_their_mean_size": 124.7}, "LDA against r²SCAN+rVV10": {"on_each_member's_sign": {"agree": 4, "disagree": 0}, "on_each_pair's_order": {"agree": 5, "disagree": 1}, "mean_difference": 3.15, "mean_absolute_difference_as_percent_of_the_mean_size": 36.0, "mean_absolute_difference_in_changes_between_members_as_percent_of_their_mean_size": 56.0}}}, {"quantity": "the permittivity between fields of ±1 MV/cm along the most polarisable axis", "methods_and_checks": ["DFT in VASP at 0 K, in small ordered cells, from structures that the learned potential PET-MAD proposed. Each functional has its own relaxations. Of the checks against measurements that bear on such cells, r²SCAN+rVV10 passed none and missed 1, as the members' records say. A doped cell is one arrangement in one shape of cell, either of which can decide the sign of a change."], "members": [{"member": "1 F for O", "note": "Its own record lists a doubt.", "r²SCAN+rVV10": 83.5, "PBEsol": 99.9, "LDA": 78.4}, {"member": "1 Nb for Ti", "note": "As the cell repeats, its added Nb and Al atoms form endless rows of sites under 4 Å apart. Its own record lists a doubt.", "r²SCAN+rVV10": 99.5, "PBEsol": 107.0, "LDA": 78.9}, {"member": "1 Ta for Ti", "note": "As the cell repeats, its added Ta and Al atoms form endless rows of sites under 4 Å apart. Its own record lists a doubt.", "r²SCAN+rVV10": 99.6, "PBEsol": 109.0, "LDA": 80.6}, {"member": "1 interstitial H", "note": "The field switches it in r²SCAN+rVV10 and PBEsol. Its own record lists a doubt.", "r²SCAN+rVV10": 127.0, "PBEsol": 139.0, "LDA": 108.0}], "agreement": {"margin": 3.2, "all methods": {"on_each_member's_sign": {"agree": 4, "disagree": 0}, "on_each_pair's_order": {"agree": 3, "disagree": 0, "too_close_to_tell": 3}}, "PBEsol against r²SCAN+rVV10": {"on_each_member's_sign": {"agree": 4, "disagree": 0}, "on_each_pair's_order": {"agree": 5, "disagree": 0, "too_close_to_tell": 1}, "mean_difference": 11.3, "mean_absolute_difference_as_percent_of_the_mean_size": 11.1, "mean_absolute_difference_in_changes_between_members_as_percent_of_their_mean_size": 22.4}, "LDA against r²SCAN+rVV10": {"on_each_member's_sign": {"agree": 4, "disagree": 0}, "on_each_pair's_order": {"agree": 3, "disagree": 0, "too_close_to_tell": 3}, "mean_difference": -15.9, "mean_absolute_difference_as_percent_of_the_mean_size": 15.6, "mean_absolute_difference_in_changes_between_members_as_percent_of_their_mean_size": 35.6}}}, {"quantity": "the gap, in eV", "methods_and_checks": ["DFT in VASP at 0 K, in small ordered cells, from structures that the learned potential PET-MAD proposed. Each functional has its own relaxations, but for the hybrids and any G₀W₀, which are on the r²SCAN+rVV10 structures. Of the checks against measurements that bear on such cells, HSE06 passed 1 and missed none, as the members' records say. A doped cell is one arrangement in one shape of cell, either of which can decide the sign of a change."], "members": [{"member": "1 F for O", "note": "Its own record lists a doubt.", "r²SCAN+rVV10": 2.01, "PBEsol": 1.68, "LDA": 1.7, "HSE06": 3.15, "dielectric-dependent hybrid": 3.35}, {"member": "1 Nb for Ti", "note": "As the cell repeats, its added Nb and Al atoms form endless rows of sites under 4 Å apart. Its own record lists a doubt.", "r²SCAN+rVV10": 1.9, "PBEsol": 1.58, "LDA": 1.61, "HSE06": 2.96, "dielectric-dependent hybrid": 3.1}, {"member": "1 Ta for Ti", "note": "As the cell repeats, its added Ta and Al atoms form endless rows of sites under 4 Å apart. Its own record lists a doubt.", "r²SCAN+rVV10": 2.16, "PBEsol": 1.82, "LDA": 1.85, "HSE06": 3.26, "dielectric-dependent hybrid": 3.46}, {"member": "1 interstitial H", "note": "Its own record lists a doubt.", "r²SCAN+rVV10": 2.06, "PBEsol": 1.77, "LDA": 1.72, "HSE06": 3.2, "dielectric-dependent hybrid": 3.38}], "agreement": {"margin": 0.02, "all methods": {"on_each_member's_sign": {"agree": 4, "disagree": 0}, "on_each_pair's_order": {"agree": 5, "disagree": 0, "too_close_to_tell": 1}}, "PBEsol against r²SCAN+rVV10": {"on_each_member's_sign": {"agree": 4, "disagree": 0}, "on_each_pair's_order": {"agree": 6, "disagree": 0}, "mean_difference": -0.32, "mean_absolute_difference_as_percent_of_the_mean_size": 15.7, "mean_absolute_difference_in_changes_between_members_as_percent_of_their_mean_size": 19.3}, "LDA against r²SCAN+rVV10": {"on_each_member's_sign": {"agree": 4, "disagree": 0}, "on_each_pair's_order": {"agree": 5, "disagree": 0, "too_close_to_tell": 1}, "mean_difference": -0.312, "mean_absolute_difference_as_percent_of_the_mean_size": 15.4, "mean_absolute_difference_in_changes_between_members_as_percent_of_their_mean_size": 18.1}, "HSE06 against r²SCAN+rVV10": {"on_each_member's_sign": {"agree": 4, "disagree": 0}, "on_each_pair's_order": {"agree": 6, "disagree": 0}, "mean_difference": 1.11, "mean_absolute_difference_as_percent_of_the_mean_size": 54.6, "mean_absolute_difference_in_changes_between_members_as_percent_of_their_mean_size": 33.7}, "dielectric-dependent hybrid against r²SCAN+rVV10": {"on_each_member's_sign": {"agree": 4, "disagree": 0}, "on_each_pair's_order": {"agree": 6, "disagree": 0}, "mean_difference": 1.29, "mean_absolute_difference_as_percent_of_the_mean_size": 63.5, "mean_absolute_difference_in_changes_between_members_as_percent_of_their_mean_size": 53.0}}}]}